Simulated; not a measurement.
{"formula": "KAl3(SO4)2(OH)6", "space_group": "R-3m", "property": "relaxed structure and ground state", "method": {"name": "r²SCAN+rVV10", "program": "dft", "in_general": "The crystal is relaxed with density functional theory in a plane-wave PAW code, using r²SCAN+rVV10, with spin. That is r²SCAN, a meta-GGA functional, with the nonlocal rVV10 term for dispersion forces. DFT starts from a learned potential's guess (PET-MAD or PET-OMat) where that lies near the starting structure, and from the starting structure too where the guess goes far. A few collinear magnetic orders are tried wherever a moment survives, and the relaxation keeps the starting symmetry unless such an order lowers it. All this is at 0 K, for perfectly ordered crystals, without zero-point energy, spin–orbit coupling or a Hubbard U."}, "structure": {"cell": {"a": 6.972, "c": 16.991}, "sites": [["K", "3a", 0, 0, 0], ["Al", "9d", 0.5, 0, 0.5], ["H", "18h", 0.1363, 0.8637, 0.5536], ["S", "6c", 0, 0, 0.3055], ["O", "6c", 0, 0, 0.3915], ["O", "18h", 0.1157, 0.8843, 0.7242], ["O", "18h", 0.1262, 0.8738, 0.1402]], "relaxed_in": "r²SCAN+rVV10", "starting_structure": "a measured one from the Crystallography Open Database", "before_relaxation": {"space_group": "R-3m", "cell": {"a": 7.02, "c": 17.223}, "sites": [["K", "3a", 0, 0, 0], ["Al", "9d", 0.5, 0, 0.5], ["H", "18h", 0.1593, 0.8407, 0.5467], ["S", "6c", 0, 0, 0.3029], ["O", "6c", 0, 0, 0.3871], ["O", "18h", 0.1155, 0.8845, 0.7266], ["O", "18h", 0.1259, 0.8741, 0.1426]]}}, "values": {"volume_Å3_per_atom": 9.17, "density_g_per_cm3": 2.89, "formation_energy_eV_per_atom": -2.045, "cohesive_energy_eV_per_atom": 4.82, "band_gap_eV": 6.55, "least_direct_gap_eV": 7.06, "magnetic_order": "none"}, "measured": ["Measured at an unlisted temperature: a = 7.020 Å and c = 17.223 Å (Neues Jahrbuch für Mineralogie, Monatshefte, page 406, 1976; COD 9009284). The relaxed volume is 2.7% smaller. In the measured cell, the relaxed fractional coordinates put every atom but H within 0.08 Å of its measured place, and every H within 0.31 Å. A measured place of H is often rough, above all where it was found with X-rays, which hardly see H and put it too near the atom that it is bonded to."], "notes_on_the_results": {"notes": ["Relaxed KAl₃(SO₄)₂(OH)₆: space group R-3m, 26 atoms in the primitive cell, 9.17 Å³ per atom, 2.89 g/cm³", "Neighbours: K has 12 O (6 at 2.80 and 6 at 2.83 Å) [distorted KO₁₂ icosahedron]. Al has 6 O (4 at 1.87 and 2 at 1.95 Å) [AlO₆ octahedron]. H has 1 O at 0.97 Å, and faces 1 O at 1.89 Å (O–H···O 179°). S has 4 O (1 at 1.46 and 3 at 1.49 Å). O1 has 1 S at 1.46 Å. O2 has 1 S at 1.49 Å, 1 Al at 1.95 Å (S–O–Al 128°) and 1 K at 2.80 Å. O3 has 1 H at 0.97 Å, 2 Al at 1.87 Å (Al–O–Al 137°) and 1 K at 2.83 Å. The shortest K–Al distance is 3.47 Å and Al–Al 3.49 Å.", "DFT ends in this structure both from the starting structure and from a learned potential's guess.", "Formation energy: −2.045 eV per atom, from bcc K (space group Im-3m), fcc Al (space group Fm-3m), H₂ molecules, orthorhombic S₈ (space group Fddd) and O₂ molecules.", "Magnetism: no moments survive from a start with parallel spins.", "Band gap (r²SCAN+rVV10): 6.55 eV, indirect, from the zone-boundary point k = (0.5, 0, 0.5) to Γ. The least direct gap is 7.06 eV, at Γ. Here k is in the reciprocal axes of the conventional cell."]}, "run_times": {"this_calculation": ["r²SCAN+rVV10 single point, 2 runs (26 atoms, 50 k-points, spin-polarised): 15 s each on 4 vCPUs (AMD EPYC).", "r²SCAN+rVV10 single point (26 atoms, 196 k-points): 12 s on 16 vCPUs (Intel Xeon).", "r²SCAN+rVV10 relaxation, 2 runs (26 atoms): 7 s (50 k-points, 7 steps) and 14 s (3×3×3 k-mesh, 10 steps) on 16 vCPUs.", "r²SCAN+rVV10 single point with band energies (26 atoms, 50 k-points, bands at 33 k-points): 11 s on 16 vCPUs (Intel Xeon).", "r²SCAN+rVV10 single point with band energies (26 atoms, 50 k-points, bands at 8 k-points): 7 s on 4 vCPUs (AMD EPYC).", "Together these used 14 vCPU-minutes."]}}